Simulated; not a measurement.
{"formula": "RhCu", "space_group": "P4/nmm", "property": "relaxed structure and formation energy", "method": {"name": "r²SCAN", "program": "dft", "known_error": "On alloys and other crystals with few anions or none in our tests, it missed measured formation enthalpies by 0.05 eV per atom and volumes by 1.5% on average. Its competing phases and elements may have used any of our builds. Put on one zero, their energies agreed within 0.13 meV per atom in nine of ten, but about one magnetic run in fifty ended in another state."}, "notes": ["A learned potential took the relaxation's first steps, and DFT finished it. No distortion of lower symmetry was looked for, except any that an order of spins or orbitals brings, so the crystal may be unstable against one.", "The hull is built from a list of measured and predicted phases of these elements, in the same method. Most of those were relaxed by a learned potential and then loosely by DFT, which in a few left the potential's cell as it was.", "In our tests the cohesive energies of 22 transition metals missed by 0.4 eV per atom on average, and a compound carries its elements' errors in proportion.", "The states at the Fermi level are averaged over about 0.1 eV.", "The formation energy is relative to fcc Rh and fcc Cu."], "caution": "Some of these results are doubtful; see the notes after them.", "values": {"formation_energy_eV_per_atom": 0.035, "energy_above_hull_meV_per_atom": 35, "cohesive_energy_eV_per_atom": 4.63, "band_gap_eV": 0.0, "states_at_fermi_level_per_eV_per_atom": 0.88, "unenhanced_sommerfeld_coefficient_mJ_per_K2_per_mol_of_atoms": 2.07, "density_g_per_cm3": 10.87, "volume_Å3_per_atom": 12.71, "magnetic_order": "none", "dimensions_of_bonding": 3, "is_polar": false, "nearest_neighbours_Å": {"Cu–Cu": 2.49, "Rh–Cu": 2.63}, "neighbours": {"Rh": "4 Cu at 2.63 Å and 8 Rh (4 at 2.63 and 4 at 2.68 Å) [cuboctahedron]", "Cu": "8 Cu (4 at 2.49 and 4 at 2.68 Å) and 4 Rh at 2.63 Å [cuboctahedron]"}, "lowest_mixture_of_other_formulas": [{"formula": "Cu", "share_of_atoms": 0.5}, {"formula": "Rh", "share_of_atoms": 0.5}], "energy_above_that_mixture_meV_per_atom": 35}, "structure": {"origin_choice": 2, "cell": {"a": 2.685, "c": 7.053}, "sites": [["Rh", "2c", 0.25, 0.25, 0.129], ["Cu", "2c", 0.25, 0.25, 0.6139]], "relaxed_in": "r²SCAN", "before_relaxation": {"source": "a calculated one from the Alexandria database", "space_group": "P4/nmm", "origin_choice": 2, "cell": {"a": 2.717, "c": 7.17}, "sites": [["Rh", "2c", 0.25, 0.25, 0.1284], ["Cu", "2c", 0.25, 0.25, 0.6148]]}}, "notes_on_the_results": {"notes": ["Learned potentials relaxed some other structures of this formula and put them higher, and DFT didn't calculate them, so one may still be lower. The nearest is in space group R-3m, and is estimated to lie about 20 meV per atom higher.", "The relaxed crystal is itself among the listed phases, one from Alexandria.", "No lower state came from starting with parallel or opposed spins."]}, "run_times": {"relaxation_and_ground_state": ["The learned potential PET-MAD, first guess at the structure, which DFT may not use (4 atoms): 13 s on 4 vCPUs (Intel Xeon).", "r²SCAN single point, 12 runs: from 5 s (4 atoms, 648 k-points, light settings) to 21 s (8 atoms, 300 k-points, spin-polarised, light settings) on 4 vCPUs (AMD EPYC), summing to 2.2 min.", "r²SCAN relaxation (4 atoms, 726 k-points, 5 steps): 12 s on 4 vCPUs (AMD EPYC).", "r²SCAN relaxation (4 atoms, 4,056 k-points, 5 steps): 11 s on 16 vCPUs (AMD EPYC).", "r²SCAN single point with band energies (4 atoms, 864 k-points, bands at 355 k-points): 10 s on 4 vCPUs (AMD EPYC).", "Together these used 14 vCPU-minutes."]}}